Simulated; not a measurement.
{"formula": "CaZn(TeO3)2", "space_group": "C2/c", "property": "Bader charges", "method": {"name": "r²SCAN+rVV10, with Bader's analysis of the density", "program": "our DFT code", "known_error": "In our tests on over 100 crystals, our DFT code's and VASP's mean charges of an element differed by 0.01 e in the median, and by about 0.3 e at most, in perchlorates, where our DFT code's match a calculation with all the electrons."}, "notes": ["A Bader charge is not an oxidation state: in a salt it's usually smaller, and in an alloy it also counts how the atoms share the space.", "Our own script averages the atoms' charges, and gives any maximum of the density on a bond between two like atoms of a non-metal or metalloid to those atoms.", "The values leave out spin–orbit coupling.", "The remaining notes are on the crystal's structure and ground state.", "The gap in r²SCAN+rVV10 is typically 20 to 30% too narrow, by our tests."], "structure": {"cell": {"a": 8.613, "b": 13.644, "c": 5.803, "beta": 98.61}, "sites": [["Ca", "4e", 0, 0.1579, 0.25], ["Zn", "4e", 0, 0.7512, 0.25], ["Te", "8f", 0.2032, 0.4076, 0.1658], ["O", "8f", 0.0831, 0.2975, 0.0477], ["O", "8f", 0.1528, 0.1621, 0.6237], ["O", "8f", 0.1817, 0.0714, 0.0746]], "relaxed_in": "r²SCAN+rVV10", "starting_structure": "a calculated one from the Alexandria database"}, "values": {"mean_charges_e": {"Ca": 1.66, "Zn": 1.34, "Te": 2.31, "O": -1.27}, "mean_basin_volumes_Å3": {"Ca": 12.5, "Zn": 11.7, "Te": 21.3, "O": 16.9}}, "ground_state": {"method": "r²SCAN+rVV10", "program": "our DFT code", "energy_above_hull_meV_per_atom": 77, "magnetic_order": "none"}, "run_times": {"this_property": ["Our DFT code, r²SCAN+rVV10 single point with Bader charges (20 atoms, 135 k-points): 12 s on 16 vCPUs (AMD EPYC)."]}}